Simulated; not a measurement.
{"formula": "Na2CdNiF6", "space_group": "P2_1/c", "property": "refractive index and optical absorption", "method": {"name": "r²SCAN+U by independent particles, moved to HSE06's gap, without excitons, local fields, phonons or spin–orbit coupling", "program": "dft", "known_error": "We have no test on magnets, and in our tests on 54 other crystals with direct gaps over 1.2 eV, it missed the refractive index measured below the gap by 3% on average."}, "notes": ["In a magnet one shift for all transitions is crude, and those within an ion's own shell, which colour many such crystals, are missing.", "The onsets share the error of HSE06's gap. In our tests on 44 magnetic insulators of 3d metals, HSE06 missed the measured gap, mostly an edge of absorption, by 0.7 eV on average, and was usually too wide.", "The remaining notes are on the crystal's structure and ground state.", "In our tests on five chlorides and bromides, the gap in r²SCAN with a U was up to 1.5 eV too narrow. We have tested no fluoride, whose gap may be several eV too narrow.", "r²SCAN+U can choose the wrong magnetic order, or give one to a crystal that really has none."], "structure": {"cell": {"a": 5.486, "b": 5.752, "c": 9.615, "beta": 124.32}, "sites": [["Na", "4e", 0.2694, 0.0641, 0.7494], ["Cd", "2a", 0, 0, 0], ["Ni", "2d", 0.5, 0, 0.5], ["F", "4e", 0.1388, 0.0575, 0.265], ["F", "4e", 0.2662, 0.6821, 0.0628], ["F", "4e", 0.3962, 0.2075, 0.0707]], "relaxed_in": "r²SCAN+U (U = 2.4 eV on Ni)", "starting_structure": "a calculated one from the Alexandria database"}, "values": {"refractive_index_at_long_wavelengths": 1.48, "electronic_permittivity": 2.18, "refractive_index_at_589_nm": 1.49, "birefringence_at_long_wavelengths": 0.002, "birefringence_at_589_nm": 0.002, "abbe_number": 68, "onset_of_direct_absorption_at_1_per_μm_eV": 6.4, "onset_above_band_gap_eV": 1.11, "onset_of_direct_absorption_at_10_per_μm_eV": 7.34, "direct_absorption_at_589_nm_per_μm": 0, "efficiency_of_an_ideal_solar_cell_0.5_μm_thick_by_direct_absorption_percent": 0.0}, "ground_state": {"method": "r²SCAN+U", "program": "dft", "energy_above_hull_meV_per_atom": 20, "magnetic_order": "antiferromagnetic"}, "notes_on_the_results": {"notes": ["Every transition is moved up by 1.12 eV, which makes the least direct gap 5.29 eV, as in HSE06. That is also its band gap.", "The transition across r²SCAN+U's least direct gap, at Γ, is forbidden or nearly so: its Kane energy 2|p|²/m is under 0.01 eV. The first transition at that point whose mean Kane energy is 1 eV or more lies 1.85 eV higher.", "Direct absorption that is under 1 per μm, but can still matter in a thick piece, begins at the least direct gap of 5.29 eV.", "The polarisations' onsets lie close together: their spread, from where one reaches 1 per μm to where all do, is 0.04 eV.", "Up to 12 eV, the mean ε₂, smoothed by 0.1 eV, has peaks of 1.5 at 7.9 eV, 1.3 at 9.8 eV and 1.1 at 11.1 eV."]}, "run_times": {"this_property": ["HSE06 single point with band energies (20 atoms, 24 k-points, bands at 4 k-points, spin-polarised): 64 s on 16 vCPUs (Intel Xeon).", "r²SCAN+U single point with independent-particle optics (20 atoms, 150 k-points, 75-point k-mesh for the optics, 164 bands, k·p interpolation between the k-points, spin-polarised): 94 s on 16 vCPUs (Intel Xeon).", "r²SCAN+U single point with independent-particle optics (20 atoms, 150 k-points, 1 k-point for the optics, 44 empty bands, spin-polarised): 1.9 min on 16 vCPUs (Intel Xeon).", "Together these used 72 vCPU-minutes."]}}